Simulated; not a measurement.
{"formula": "Sc2FeCuC", "space_group": "P4/mmm", "property": "magnetic ordering temperature, exchange couplings and magnons", "method": {"name": "r²SCAN linear response, with a classical Monte Carlo", "program": "The DFT code and UppASD 6.0.2"}, "notes": ["The spins are turned slightly, with all the electrons free to relax, and the energy is mapped on E = −Σ J e·e over pairs of unit vectors, so a positive J favours parallel spins.", "The Curie–Weiss temperature is much rougher than an ordering temperature, and can have the wrong sign where couplings compete.", "A coupling's neighbours are the number of such pairs that an atom of its first site has, on average.", "The remaining notes are on the crystal's structure and ground state.", "r²SCAN puts the magnetic metals Cr, Fe and Co too low in energy beside many of their compounds, so one that has been made can seem unstable, most of all where that element is among its competing phases.", "r²SCAN can give a metal moments that are too large, or that the real one lacks, and can choose the wrong order."], "caution": "Some of these results are doubtful; see the notes after them.", "structure": {"cell": {"a": 4.535, "c": 3.65}, "sites": [["Sc", "2e", 0, 0.5, 0.5], ["Fe", "1a", 0, 0, 0], ["Cu", "1c", 0.5, 0.5, 0], ["C", "1b", 0, 0, 0.5]], "relaxed_in": "r²SCAN", "starting_structure": "a calculated one from the Alexandria database"}, "values": {"neel_temperature_K": 629, "mean_field_temperature_K": 1010, "curie_weiss_temperature_K": 100, "model_keeps_the_order": true, "magnon_bandwidth_meV": 413, "fastest_magnon_speed_km_per_s": 99, "slowest_magnon_speed_km_per_s": 56, "mean_spins_by_hirshfeld_partitioning_μB": {"Fe": 1.97}, "chief_couplings": [{"pair": "Fe–Fe", "distance_Å": 3.65, "neighbours": 2, "spins": "opposed", "J_meV": -85.0}, {"pair": "Fe–Fe", "distance_Å": 4.53, "neighbours": 4, "spins": "parallel", "J_meV": -0.8}, {"pair": "Fe–Fe", "distance_Å": 5.82, "neighbours": 8, "spins": "opposed", "J_meV": -3.1}, {"pair": "Fe–Fe", "distance_Å": 6.41, "neighbours": 4, "spins": "parallel", "J_meV": 31.6}, {"pair": "Fe–Fe", "distance_Å": 7.3, "neighbours": 2, "spins": "parallel", "J_meV": 12.7}, {"pair": "Fe–Fe", "distance_Å": 7.38, "neighbours": 8, "spins": "opposed", "J_meV": 10.6}]}, "ground_state": {"method": "r²SCAN", "program": "dft", "energy_above_hull_meV_per_atom": 78, "magnetic_order": "antiferromagnetic"}, "notes_on_the_results": {"notes": ["In this calculation it is a metal. The spins of Fe are given the atoms' own moments, by Hirshfeld's partitioning, since the DFT code's figure for the moment that turns with each is much smaller, or of the other sign. The magnons depend on that choice, and are rough.", "All of one atom's couplings add up to: Fe +261 meV. In such a sum each counts as positive where it favours this order. The model fades them out between 12 and 24 Å, and each sum is of the faded ones, though the chief couplings are given whole. In the model, parallel spins lie 118 meV per spin above this order, with the structure held.", "In the model this order is stable against every small turn, so no spiral, canting or other order lies lower.", "Couplings that oppose this order cancel 33% of those that favour it. The Monte Carlo's figure is sensitive to errors in that share.", "The magnons are from linear spin-wave theory without anisotropy. The higher magnons would be broadened by the electrons' spin flips.", "The response is on a k-mesh of 576 points, with a smearing of 0.1 eV.", "A metal's distant couplings converge slowly. In our test on 142 metals of up to 16 atoms, by the force theorem, a k-mesh 1.5 times as fine, with the couplings faded out by 36 Å, changed the mean-field temperature by a median 1%. It changed those stiffnesses and magnon speeds that we would give as values by a median 3%, and one in ten by over 14%, and it reversed the order's stability against small turns in 9 of the metals."]}, "run_times": {"this_property": ["r²SCAN single point (10 atoms, 100 k-points, spin-polarised, light settings): 10 s on 4 vCPUs (AMD EPYC).", "r²SCAN single point with exchange couplings (10 atoms, 576 k-points, spin-polarised): 24 min on 4 vCPUs (Intel Xeon).", "UppASD, classical Heisenberg Monte Carlo temperature scan with the model's ground state and spin waves (2 spins and 780 couplings per cell, supercells of some thousands of spins): 6.6 min on 2 vCPUs (AMD EPYC).", "Together these used 1.8 vCPU-hours."]}}